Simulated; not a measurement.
{"formula": "Ta3P6TeO24", "space_group": "R3", "property": "refractive index and optical absorption", "method": {"name": "r²SCAN by independent particles, moved to HSE06's gap, without excitons, local fields, phonons or spin–orbit coupling", "program": "dft", "known_error": "We have no test on magnets, and in our tests on 54 other crystals with direct gaps over 1.2 eV, it missed the refractive index measured below the gap by 3% on average."}, "notes": ["Spin–orbit coupling, which is left out, may change the gap and this spectrum.", "The onsets share the error of HSE06's gap. In our one test on a magnet of a 4d or 5d metal HSE06's gap was about 2 eV wider than the measured one, and in 44 magnetic insulators of 3d metals it missed by 0.7 eV on average.", "Coordinates of k are in the reciprocal axes of the conventional cell.", "The remaining notes are on the crystal's structure and ground state.", "The magnetic orders were compared without spin–orbit coupling, which is strong on Ta, and can change which is lowest.", "r²SCAN can choose the wrong magnetic order, or give one to a crystal that really has none."], "caution": "Some of these results are doubtful; see the notes after them.", "structure": {"cell": {"a": 8.737, "c": 22.33}, "sites": [["Ta", "3a", 0, 0, 0], ["Ta", "3a", 0, 0, 0.2149], ["Ta", "3a", 0, 0, 0.4973], ["P", "9b", -0.0028, 0.7161, 0.6065], ["P", "9b", 0.0158, 0.2831, 0.1053], ["Te", "3a", 0, 0, 0.7129], ["O", "9b", 0.0199, 0.1893, 0.163], ["O", "9b", 0.0134, 0.8234, 0.5499], ["O", "9b", 0.0723, 0.2157, 0.0514], ["O", "9b", 0.0759, 0.2419, 0.7649], ["O", "9b", 0.1459, 0.6701, 0.9298], ["O", "9b", 0.156, 0.4799, 0.114], ["O", "9b", 0.1863, 0.7382, 0.3249], ["O", "9b", 0.1747, 0.7301, 0.6192]], "relaxed_in": "r²SCAN", "starting_structure": "a guess, made by putting other elements into another crystal's structure, and relaxing or resizing it with learned potentials"}, "values": {"refractive_index_at_long_wavelengths": 2.11, "electronic_permittivity": 4.44, "refractive_index_at_589_nm": 1.65, "refractive_index_at_589_nm_by_polarisation": {"across c": 1.74, "along c": 1.47}, "birefringence_at_long_wavelengths": 0.228, "birefringence_at_589_nm": 0.265, "abbe_number": null, "onset_of_direct_absorption_at_1_per_μm_eV": 0.95, "onset_above_band_gap_eV": 0.01, "onset_of_direct_absorption_at_10_per_μm_eV": 0.99, "direct_absorption_at_589_nm_per_μm": 0, "efficiency_of_an_ideal_solar_cell_0.5_μm_thick_by_direct_absorption_percent": 19.3}, "ground_state": {"method": "r²SCAN", "program": "dft", "energy_above_hull_meV_per_atom": 23, "magnetic_order": "ferromagnetic"}, "notes_on_the_results": {"notes": ["Every transition is moved up by 0.73 eV, which makes the least direct gap 0.95 eV, as in HSE06. That is also its band gap, to within 0.02 eV.", "The transition across r²SCAN's least direct gap, at a point near k = (0.33, −0.17, 0.17), is weak: its Kane energy 2|p|²/m is 0.03 eV, as a mean over polarisations (0.04 across c and 0.01 along c). No transition at that point up to 3.0 eV higher has a mean Kane energy of 1 eV. But absorption is strong just above that gap, so the transition across the least direct gap doesn't describe the edge.", "Up to 8 eV, the mean ε₂, smoothed, has peaks of 5.5 at 1.1 eV, 0.26 at 2.5 eV, 0.95 at 4.9 eV and 5.7 at 6.1 eV.", "The mean index rises by 0.1930 from 656 to 486 nm, for an Abbe number of 3.4, which doesn't count, since the crystal absorbs at or near those wavelengths.", "Sunlight (AM1.5G) offers 51.3 mA/cm² above the band gap of 0.94 eV, of which a film 500 nm thick on a mirror, with no reflection at its front, absorbs 32.6. With only the radiative loss of a perfect absorber with that gap, a film's efficiency would be 19.3%. That is as uncertain as the absorption near the edge.", "The shift exceeds the gap that it corrects, so the strength of the absorption near the edge is uncertain. Where that absorption is strong, the index is uncertain too, even at long wavelengths. In a magnet one shift for all transitions is crude, and those within an ion's own shell, which colour many such crystals, are missing. If p, d or f levels of Te form a band edge, spin–orbit coupling mixes them, which can brighten a weak or forbidden transition, though not one that parity forbids.", "HSE06 can hold up moments and open a false gap in a compound of a 4d or 5d metal that is really a metal, as many ruthenates and molybdates are.", "The remaining notes are on the crystal's structure and ground state.", "Without a U, the gap in r²SCAN of a compound with moments on an open d shell can be several times too narrow."]}, "run_times": {"this_property": ["HSE06 single point with band energies, 3 runs (34 atoms, 16 k-points, spin-polarised): from 2.5 min (bands at 5 k-points) to 8.1 min (bands at 19 k-points) on 16 vCPUs (AMD EPYC), summing to 17 min.", "PBEsol+U single point, 2 runs (34 atoms, 9 k-points, spin-polarised): 19 to 21 s each on 4 vCPUs (AMD EPYC).", "PBEsol+U search for the lowest filling of the orbitals (34 atoms, 9 k-points, spin-polarised, light settings): 89 s on 4 vCPUs (AMD EPYC).", "HSE06 single point with band energies (34 atoms, 16 k-points, bands at 5 k-points, spin-polarised): 6.4 min on 16 vCPUs (AMD EPYC).", "r²SCAN single point with independent-particle optics, 2 runs (34 atoms, 98 k-points, spin-polarised): 78 s (1 k-point for the optics, 55 empty bands) and 20 min (119 empty bands) on 16 vCPUs (AMD EPYC).", "Together these used 12 vCPU-hours."]}}